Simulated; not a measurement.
{"formula": "InSnF3", "space_group": "Cm", "property": "Seebeck coefficient against doping and temperature", "of": {"carriers": "holes"}, "method": {"name": "Boltzmann equation at a constant relaxation time, on r²SCAN's bands with spin–orbit coupling and without rVV10", "program": "The DFT code and BoltzTraP2 26.3.1", "known_error": "In our only tests with gaps over 1 eV in r²SCAN, on three oxides and TiCoSb, whose gaps reach 2.2 eV, it fell short of all 14 measured coefficients, typically by a third."}, "notes": ["BoltzTraP2 interpolated the bands from 756 k-points that symmetry leaves distinct, and misses further points near the edges by about 1 meV.", "Each mass is that of one parabolic band with as many holes and the same conductivity or Seebeck coefficient.", "The values without an axis are for grains of all orientations side by side. In so low a symmetry the axes are the conductivity's principal ones, which are found anew at each doping and temperature.", "While one sign of carrier conducts, the coefficient depends on how the relaxation time changes with energy, and not on its length. The second set of values has scattering in proportion to the density of states, which in doped crystals missed measurements by more, nearly always falling short, and sometimes had the wrong sign.", "The highest power factor is sought among the dopings of 10¹⁷ to 10²¹ per cm³ that give the coefficient the carriers' own sign, and leave the Fermi level within 0.5 eV of the gap.", "Doping only moves the Fermi level in the static crystal's bands, which is crude at 10²¹ per cm³. Phonon drag and polarons are left out, and whether the crystal can be so doped or so heated isn't calculated.", "The remaining notes are on the crystal's structure and ground state.", "The gap of a halide in r²SCAN+rVV10 is typically 25 to 35% too narrow, by our tests."], "values": {"net_doping_per_cm3": [1e+18, 1e+19, 1e+20, 1e+21], "seebeck_coefficient_microvolt_per_K": {"300 K": [479, 284, 113, 30], "600 K": [570, 373, 186, 59], "900 K": [626, 428, 237, 88]}, "seebeck_coefficient_with_scattering_by_density_of_states_microvolt_per_K": {"300 K": [428, 236, 78, 11], "600 K": [518, 322, 140, 24], "900 K": [570, 372, 182, 39]}, "seebeck_coefficient_by_axis_microvolt_per_K": {"best conducting": {"300 K": [477, 282, 111, 30], "600 K": [566, 369, 182, 61], "900 K": [620, 423, 231, 90]}, "second": {"300 K": [481, 286, 115, 28], "600 K": [574, 376, 189, 55], "900 K": [629, 431, 239, 80]}, "third": {"300 K": [482, 287, 117, 35], "600 K": [577, 380, 194, 72], "900 K": [638, 441, 250, 108]}}, "conductivity_over_relaxation_time_1e18_per_ohm_m_s": {"300 K": [0.038, 0.38, 3.7, 30], "600 K": [0.036, 0.36, 3.5, 30], "900 K": [0.034, 0.34, 3.4, 29]}, "conductivity_over_relaxation_time_by_axis_1e18_per_ohm_m_s": {"best conducting": {"300 K": [0.057, 0.56, 5.4, 42], "600 K": [0.053, 0.53, 5.1, 41], "900 K": [0.049, 0.49, 4.7, 40]}, "second": {"300 K": [0.047, 0.47, 4.6, 38], "600 K": [0.045, 0.45, 4.5, 37], "900 K": [0.044, 0.44, 4.3, 36]}, "third": {"300 K": [0.011, 0.11, 1.1, 10], "600 K": [0.011, 0.11, 1.1, 10], "900 K": [0.011, 0.1, 1.0, 10]}}, "fermi_level_below_the_valence_band_top_eV": {"300 K": [-0.08, -0.02, 0.08, 0.36], "600 K": [-0.21, -0.09, 0.05, 0.35], "900 K": [-0.37, -0.19, 0.01, 0.33]}, "conductivity_mass_in_electron_masses": {"300 K": [0.74, 0.74, 0.77, 0.94], "600 K": [0.78, 0.78, 0.8, 0.95], "900 K": [0.82, 0.82, 0.84, 0.98]}, "seebeck_mass_in_electron_masses": {"300 K": [0.9, 0.9, 0.9, 0.99], "600 K": [0.91, 0.91, 0.92, 1.0], "900 K": [0.93, 0.93, 0.94, 1.0]}, "highest_power_factor_over_relaxation_time_1e10_W_per_m_K2_s": {"300 K": 4.8, "600 K": 13, "900 K": 24}, "doping_at_that_power_factor_per_cm3": {"300 K": 7e+19, "600 K": 2e+20, "900 K": 4e+20}, "seebeck_coefficient_at_that_power_factor_microvolt_per_K": {"300 K": 137, "600 K": 136, "900 K": 135}, "gap_of_these_bands_eV": 2.02}, "structure": {"cell": {"a": 8.89, "b": 4.154, "c": 6.189, "beta": 122.66}, "sites": [["In", "2a", 0, 0, 0], ["Sn", "2a", 0.4859, 0, 0.4767], ["F", "2a", 0.0701, 0, 0.64], ["F", "2a", 0.5484, 0, 0.8588], ["F", "2a", 0.7519, 0, 0.5947]], "relaxed_in": "r²SCAN+rVV10", "starting_structure": "a calculated one, made by putting other elements into a structure from the Materials Project or the Crystallography Open Database and relaxing it with the learned potential PET-OMat"}, "ground_state": {"method": "r²SCAN+rVV10", "program": "dft", "energy_above_hull_meV_per_atom": 97, "magnetic_order": "none"}, "notes_on_the_results": {"notes": ["The bands have a gap of 2.02 eV, against a gap of 2.05 eV without spin–orbit coupling.", "Within 0.3 eV of their top, the valence bands have maxima at Γ (one valley).", "The remaining notes are on the crystal's structure and ground state.", "The crystal's relaxation began in space group P1 with 5 atoms in the primitive cell, and ended within 0.03 Å of the higher symmetry of space group Cm."]}, "run_times": {"this_property": ["r²SCAN single point, 2 runs (5 atoms): 6 s (90 k-points) and 20 s (432 k-points) on 4 vCPUs (AMD EPYC).", "r²SCAN single point with band energies, 4 runs (5 atoms, 90 k-points): from 7 s (bands at 45 k-points) to 19 s (bands at 365 k-points) on 4 vCPUs (AMD EPYC), summing to 43 s.", "r²SCAN+SOC single point with band energies, 3 runs (5 atoms, 90 k-points): from 17 s (bands at 218 k-points) to 26 s (bands at 270 k-points) on 16 vCPUs (Intel Xeon), summing to 64 s.", "BoltzTraP2, band interpolation and Boltzmann transport (5 atoms, 6 bands, 756 irreducible k-points): 19 s on 4 vCPUs (AMD EPYC).", "BoltzTraP2, band interpolation and search for valleys (5 atoms, 6 bands, 756 irreducible k-points): 15 s on 4 vCPUs (AMD EPYC).", "Together these used 24 vCPU-minutes."]}}